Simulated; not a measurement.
{"formula": "Cd3ZnTe4", "space_group": "P-43m", "property": "lattice thermal conductivity", "of": {"temperature_K": 600}, "method": {"name": "the phonons' Boltzmann equation with three-phonon, four-phonon and isotope scattering, and wave-like tunnelling between branches, on forces from r²SCAN+rVV10", "program": "The DFT code, phono3py 4.13 and FourPhonon 1.3, with our own scripts for the force constants", "known_error": "In our tests near 300 K, some in PBEsol, crystals that were too anharmonic for this method or had imaginary modes came out at 0.3 to 4 times the measured value."}, "notes": ["The conductivity is the ordered model's. Scattering by disorder is left out, so the disordered alloy's may be several times lower, above all where it mixes unlike masses.", "Wavevectors q are in the reciprocal axes of the conventional cell.", "The values leave out spin–orbit coupling.", "The remaining notes are on the crystal's structure and ground state.", "The gap in r²SCAN+rVV10 is typically 20 to 30% too narrow, by our tests.", "With spin–orbit coupling a gap in r²SCAN+rVV10 is usually too narrow, so it needn't be nearer the real one than the gap without."], "caution": "Some of these results are doubtful; see the notes after them.", "values": {"conductivity_W_per_m_K": null}, "structure": {"cell": {"a": 6.406}, "sites": [["Cd", "3c", 0, 0.5, 0.5], ["Zn", "1a", 0, 0, 0], ["Te", "4e", 0.2393, 0.2393, 0.2393]], "relaxed_in": "r²SCAN+rVV10", "starting_structure": "an ordered model of a disordered alloy, made by putting other elements into a structure from the Materials Project or the Crystallography Open Database and relaxing it with the learned potential PET-OMat"}, "ground_state": {"method": "r²SCAN+rVV10", "program": "dft", "energy_above_hull_meV_per_atom": 8, "magnetic_order": "none"}, "notes_on_the_results": {"notes": ["The conductivity isn't settled, since in displacements as large as thermal motion's at 600 K the cubic forces are 32.6% of the harmonic ones, and we trust force constants of the lattice at rest only up to 30%. Its phonons' widths are on average 5.5% of their frequencies. The fitted force constants give no imaginary phonon.", "The solution itself came to 1.75 W/(m K), as a mean over directions. That and the figures below may be far off, and count as no values. In our tests, crystals that were too anharmonic mostly came out at 0.4 to 0.9 times their measured conductivities, but CuI at 4 times. The force constants were fitted to the forces in 78 randomly displaced supercells, with Born charges found by perturbation theory with r²SCAN.", "The heat capacity is 1.25 MJ/(m³ K). In displacements as large as classical thermal motion's, the cubic forces are 33% of the harmonic ones. The strongest bonds set that figure, which says little of a loosely held atom. Over all the modes, most of which carry little heat, the phonons' widths are on average 5.5% of their frequencies, and would be 2.7% without four-phonon scattering. Four-phonon collisions make 39% of the scattering of those that carry the heat.", "Half of the heat is carried by phonons below 24 cm⁻¹, and nine tenths below 68, in a spectrum that reaches 181. Half is carried by free paths of over 36 nm, in modes that hold 1.1% of the heat capacity. Half is carried by phonons that are faster than 1.6 km/s, and half by those that live longer than 26 ps. These medians follow whichever modes still carry the heat, so more scattering can raise them.", "By frequency, in steps of 10 cm⁻¹ from zero, the shares of the heat are 12, 21, 28, 15, 7, 3, 4, 2, 2 and 2%, with 4% above 100. By branch, counted from the lowest at each wavevector, the first 6 carry 29, 26, 18, 1, 2 and 4%, and the other 18 together 21%.", "These are the 8 modes with the largest shares of the heat on this mesh of 1,331 wavevectors, each with its number of equivalent wavevectors, its frequency, speed and lifetime, and their joint share: branch 3 at q = (1/11, 1/11, 0), ×12, 23 cm⁻¹, 3.3 km/s, 41 ps, 6.2%; branch 3 at q = (1/11, 0, 0), ×6, 15 cm⁻¹, 3.1 km/s, 70 ps, 5.7%; branch 1 at q = (1/11, 0, 0), ×6, 9 cm⁻¹, 1.8 km/s, 180 ps, 4.8%; branch 2 at q = (1/11, 0, 0), ×6, 9 cm⁻¹, 1.8 km/s, 180 ps, 4.8%; branch 1 at q = (2/11, 1/11, 0), ×24, 15 cm⁻¹, 1.7 km/s, 45 ps, 2.9%; branch 2 at q = (1/11, 1/11, 0), ×12, 14 cm⁻¹, 1.9 km/s, 49 ps, 2.6%; branch 1 at q = (1/11, 1/11, 0), ×12, 8 cm⁻¹, 1.2 km/s, 120 ps, 2.5%; branch 1 at q = (2/11, 1/11, 1/11), ×24, 17 cm⁻¹, 1.6 km/s, 43 ps, 2.3%. The modes nearest Γ also stand for the longer waves that the mesh misses, so their shares, and those of the lowest frequencies, depend on the mesh. The four-phonon rates are sampled at random, so the lifetime and share of a mode that is scattered mostly that way can be far off.", "It would be 80% higher without four-phonon scattering, the same with one isotope of each element, and 1% lower by relaxation times, which treat every collision as resisting the flow. The rise without four-phonon scattering is more than those collisions' share suggests, partly since it rests on modes with little other scattering, which are sampled coarsely. Tunnelling between modes gives 8% of it, or 0.13 W/(m K), which is left out of the shares of the heat above. Tunnelling isn't calculated again for any figure in grains, with one isotope or without four-phonon scattering. Our own correction for the longest sound waves, which phono3py's mesh samples poorly, gives 11% of the conductivity. In grains of 100 nm, whose walls scatter every phonon, it is 1.20 W/(m K), or 69% as much.", "At 600 K its phonons are strongly damped. Heat then also shifts their frequencies, which is left out, and can change the value by a third or more.", "A separate calculation of its harmonic spectrum, by frozen waves, found no imaginary mode at its own wavevectors."]}, "run_times": {"this_property": ["Drawing of randomly displaced supercells: 1 s on 4 vCPUs (AMD EPYC).", "r²SCAN+rVV10 single point, 58 runs: from 7 s (24 atoms, 12 k-points) to 25 s (40 atoms, 12 k-points) on 16 vCPUs (AMD EPYC), summing to 13 min.", "r²SCAN+rVV10 single point, 24 runs: from 13 s to 26 s (both of those: 24 atoms, 2×2×2 k-mesh) on 4 vCPUs, summing to 9.0 min.", "r²SCAN DFPT permittivity and Born charges with their ground state (8 atoms, 5×5×5 k-mesh, 7×7×7 k-mesh for the density and further k-points of its own for the field's response): 44 s on 16 vCPUs (AMD EPYC).", "phono3py and FourPhonon, phonon Boltzmann transport with three-phonon scattering and randomly sampled four-phonon processes, after a fit of force constants to given forces (8 atoms, 1,331 three-phonon q-points): 47 s on 16 vCPUs (Intel Xeon).", "Together these used 4.5 vCPU-hours."]}}